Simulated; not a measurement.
{"formula": "CaLaNiCu", "space_group": "Amm2", "property": "optical response and colour of a metal", "method": {"name": "r²SCAN", "program": "dft", "known_error": "In our tests on 21 metals, its reflectance near 633 nm missed the measured one by 4 percentage points in the median, but by 19 to 28 in copper, TiN and AuAl₂, and in an earlier test by 38 in VN."}, "notes": ["The spectrum is that of independent particles, without local fields or spin–orbit coupling. The free electrons' damping isn't calculated, but taken as 0.1 eV. The transitions between bands are smeared by 0.1 eV, and their lifetimes, which would smooth peaks and dips, are left out.", "A reflectance is a flat surface's at normal incidence, and the colour is that of its mirror reflection in daylight. They and ε are means over polarisations. The film is free-standing and has that mean ε, and the sunlight is AM1.5G. The sphere is far smaller than the wavelength, and a value for a range is a mean over photon energy.", "r²SCAN puts the filled d bands of Cu too high, so any transitions from them begin too low, in a true metal by some tenths of an eV. r²SCAN misplaces the f levels of La, so the transitions from or to them are unreliable.", "The lowest plasmon is taken as the first energy at which ε₁ rises through zero with an ε₂ under 2, or under 5 if that zero is sharp. The strongest peak of energy loss can lie far higher. Over 8 eV ε₁ often grazes zero, so the plasmon can be many eV wide, and another zero could have counted. Its energy hasn't been tested against measurement."], "values": {"unscreened_plasma_energy_of_free_electrons_eV": 3.61, "least_unscreened_plasma_energy_over_polarisations_eV": 2.77, "polarisation_of_plasmon_and_onset": "along a", "lowest_plasmon_eV": 10.75, "interband_onset_eV": null, "reflectance_percent": {"450 nm": 53, "550 nm": 56, "633 nm": 54, "650 nm": 55}, "permittivity_at_633_nm": {"ε1": -3.9, "ε2": 16}, "interband_ε2": {"0.5 eV": 74, "0.75 eV": 46, "1 eV": 31, "1.25 eV": 23, "1.5 eV": 21, "2 eV": 16, "3 eV": 9.9, "5 eV": 3.8}, "plasmonic_quality_−ε1/ε2_at_633_nm": 0.24, "colour_CIELAB": {"L*": 79, "a*": -2, "b*": 2, "C*": 3}, "sunlight_absorbed_by_an_opaque_piece_percent": 40, "daylight_through_a_10_nm_film_percent": 29, "width_of_hyperbolic_range_eV": 0.0, "absorption_of_a_small_sphere_in_water_um2_per_um3": {"400 to 700 nm": 21, "700 to 1350 nm": 6.5}, "mean_interband_ε2_from_800_to_2500_nm": 36}, "structure": {"cell": {"a": 4.125, "b": 4.011, "c": 11.233}, "sites": [["Ca", "2a", 0, 0, 0], ["La", "2b", 0.5, 0, 0.2758], ["Ni", "2a", 0, 0, 0.7078], ["Cu", "2b", 0.5, 0, 0.5785]], "relaxed_in": "r²SCAN", "starting_structure": "a calculated one from the Alexandria database"}, "ground_state": {"method": "r²SCAN", "program": "dft", "energy_above_hull_meV_per_atom": 29, "magnetic_order": "none"}, "notes_on_the_results": {"notes": ["The free electrons' plasma energy is 3.61 eV (4.1 along a, 3.8 along b and 2.8 along c). The plasmon is given for light polarised along a, where the crystal conducts best. With the transitions between bands, the lowest plasmon lies at 10.75 eV, where that polarisation's ε₁ rises through zero and ε₂, with the free electrons' part, is 0.77.", "For light polarised along a, the ε₂ of the transitions between bands is already over 1 at 0.3 eV, the lowest energy that is looked at, so no onset is given. A clear window, in which it stays under 1 just above the plasmon, is looked for only where the plasmon lies under 5 eV.", "At 633 nm, by axis, ε is −5.8 + 17i along a, −4.9 + 19i along b and −0.94 + 11i along c. Depending on the polarisation, it reflects 59% along a, 58% along b and 46% along c, a contrast of 13 points.", "The absorption of a small sphere of it in water has no strong, clear peak between 0.5 and 5 eV, but rises to 116 μm² per μm³ by 5 eV. The sphere's plasmon needs ε₁ near −3.5 and a small ε₂.", "From 2.07 eV to 2.26 eV, ε₁ is negative for one polarisation and positive for another, and that is the widest of several such stretches. But to count as hyperbolic it has to be larger in size than ε₂ in both, and no such range is 0.05 eV wide. Within that stretch it comes nearest at 2.16 eV, where ε is −7.9 + 17i along a, −6.3 + 17i along b and 0.92 + 12i along c."]}, "run_times": {"this_property": ["r²SCAN single point with independent-particle optics (4 atoms, 672 k-points, 336-point k-mesh for the optics, 79 bands, k·p interpolation between the k-points): 39 s on 4 vCPUs (AMD EPYC)."]}}